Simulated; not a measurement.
{"formula": "TeSO4", "space_group": "Ima2", "property": "Pockels effect", "method": {"name": "r²SCAN perturbation theory for χ⁽²⁾, the Raman tensors, the Born charges and the vibrations at Γ, in a clamped cell at 0 K and at low optical frequency", "program": "The DFT code, with our own scripts for combining those by Veithen, Gonze and Ghosez's formula", "known_error": "In our tests of χ⁽²⁾, from which the electrons' part follows, on 17 crystals with gaps over 1.5 eV in r²SCAN, a main entry was typically 15% from the one measured with infrared light and at worst 3 times it, in NaNO₂, and small entries were far rougher."}, "notes": ["The electrons' response keeps r²SCAN's own gap, which is about 3.7 eV on its k-mesh, though a mesh can miss the band edges. The electrons' part of r doesn't rest on the vibrations, and is given for its own best directions.", "The values leave out spin–orbit coupling.", "The remaining notes are on the crystal's structure and ground state.", "The gap in r²SCAN is typically 20 to 30% too narrow, by our tests.", "With spin–orbit coupling a gap in r²SCAN is usually too narrow, so it needn't be nearer the real one than the gap without."], "caution": "Some of these results are doubtful; see the notes after them.", "values": {"largest_r_pm_per_V": null, "largest_n3r_pm_per_V": null, "largest_n3r_over_the_permittivity_along_the_field_pm_per_V": null, "largest_electrons_part_pm_per_V": 1.46, "refractive_indices_for_light_polarised": {"along a": 2.176, "along b": 2.046, "along c": 1.812}}, "structure": {"cell": {"a": 6.582, "b": 12.259, "c": 4.478}, "sites": [["Te", "4b", 0.25, 0.1373, 0], ["S", "4b", 0.25, 0.6253, 0.2722], ["O", "4b", 0.25, 0.2012, 0.6138], ["O", "4b", 0.25, 0.5056, 0.1798], ["O", "8c", 0.072, 0.636, 0.5011]], "relaxed_in": "r²SCAN", "starting_structure": "a guess, made by putting other elements into another crystal's structure, and relaxing or resizing it with learned potentials"}, "ground_state": {"method": "r²SCAN", "program": "dft", "energy_above_hull_meV_per_atom": 92, "magnetic_order": "none"}, "notes_on_the_results": {"notes": ["No r is given. A vibration at Γ is imaginary, at 48i cm⁻¹, so in r²SCAN the crystal would distort, unless zero-point motion or heat holds it. The ions' response is given only at a minimum. That vibration's kinetic energy is 79% O and 15% S. Moving the atoms along the vibration at 48i cm⁻¹ would lower the space group to Cc."]}, "run_times": {"this_property": ["r²SCAN DFPT Raman tensors and χ⁽²⁾ with their ground state (12 atoms, 16 k-points, 500-point k-mesh for the density and further k-points of its own for the field's response): 87 s on 16 vCPUs (AMD EPYC).", "r²SCAN DFPT Γ-point phonons, permittivity and Born charges with their ground state (12 atoms, 48 k-points, 324-point k-mesh for the density and further k-points of its own for the field's response): 50 s on 16 vCPUs (AMD EPYC).", "Together these used 37 vCPU-minutes."]}}